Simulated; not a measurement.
{"formula": "ZnSiSb2", "space_group": "I-42d", "property": "vacancy", "of": {"defect": "Sb vacancy", "ends_as": "Zn on Sb's site beside a vacancy of Zn", "charge": 0}, "method": {"name": "r²SCAN+rVV10 supercell, relaxed in a fixed cell", "program": "dft", "known_error": "In 25 pure metals the vacancy's energy was 0.3 eV from the measured one on average and up to 1.1 eV off, and five vacancies other than O's in compounds with a gap were 0.2 to 1.1 eV too low; no alloy or metallic compound was checked, and of magnetic compounds only two oxides, whose O vacancies were 0.3 and 0.9 eV too high."}, "notes": ["It is in a supercell of 64 atoms that repeats every 12.1 Å.", "In the compound the chemical potential of Sb is at most its element's, and wherever it is lower, the vacancy costs less by as much.", "This functional tends to spread holes that may really be localised, with a distortion and a deep level, and no starting structure was made to localise a single one.", "Only the neutral defect was calculated, though in a crystal with a gap a charged one may cost less.", "The values leave out spin–orbit coupling.", "The remaining notes are on the crystal's structure and ground state.", "Without spin–orbit coupling, a narrow gap in r²SCAN+rVV10 of a compound of Sb, Te, Hg or Tl can be too wide as well as too narrow.", "With spin–orbit coupling a gap in r²SCAN+rVV10 is usually too narrow, so it needn't be nearer the real one than the gap without."], "values": {"formation_energy_with_its_atom_put_in_its_element_eV": 2.29, "the_same_with_no_atom_moved_eV": 3.34, "element_as": "rhombohedral Sb (space group R-3m)", "change_of_net_moment_muB": null}, "structure": {"cell": {"a": 6.038, "c": 11.898}, "sites": [["Zn", "4a", 0, 0, 0], ["Si", "4b", 0, 0, 0.5], ["Sb", "8d", 0.2541, 0.25, 0.125]], "relaxed_in": "r²SCAN+rVV10", "starting_structure": "a calculated one from the Alexandria database"}, "ground_state": {"method": "r²SCAN+rVV10", "program": "dft", "energy_above_hull_meV_per_atom": 40, "magnetic_order": "none"}, "notes_on_the_results": {"notes": ["Relaxing moves the nearest atoms: 2 Si by 0.01 Å inwards; 2 Zn by between 2.12 Å inwards and 0.30 Å outwards. That counts only the distance from the site, and the whole move is up to 2.92 Å. One Zn atom moves into the empty site and leaves its own, so the defect is an antisite beside a vacancy of Zn. The distances that shorten by 0.4 Å or more, to under 3.6 Å, are 2 Si–Zn from 4.25 to 2.36 Å and 1 Zn–Zn from 4.24 to 3.25 Å.", "It has no moment in this cell, where both spins share an odd number of electrons equally, though a lone vacancy would have at least one unpaired. The crystal's gap in r²SCAN+rVV10 is 0.83 eV, and the vacancy leaves 1.0 holes in the valence band or near it. Further empty levels lie down to about 0.2 eV under the conduction band, and its filled levels lie in the valence band or near it, so any electrons that it frees lie that low, which doesn't rule out a deep donor. Electrons or holes crowd the band of so small a cell, and an estimate of that, 0.16 eV, has been taken off the energy. Even so, the vacancy's energy can lie 0.5 eV from a lone one's.", "A learned potential (PET-OMat) gave DFT its first guess. It also pushed the atoms around this vacancy to look for other minima, and the lowest that it reached in that way led DFT to the form that counts. Such a search can miss a still lower one. Also relaxed: the same site from its first guess, 0.44 eV higher (its largest move is Si's 0.40 Å)."]}, "run_times": {"this_property": ["The learned potential PET-OMat, relaxations of a supercell with a vacancy (63 atoms, 1 defect position): 36 s on 16 vCPUs (AMD EPYC).", "r²SCAN+rVV10 relaxation in a fixed cell, 6 runs (9 k-points): from 53 s (63 atoms, spin-polarised, 4 steps) to 2.4 min (63 atoms, 9 steps) on 16 vCPUs, summing to 9.6 min.", "r²SCAN+rVV10 single point, 8 runs (63 atoms): from 33 s (9 k-points) to 2.0 min (9 k-points, spin-polarised) on 16 vCPUs (Intel Xeon), summing to 11 min.", "r²SCAN+rVV10 single point (8 atoms, 72 k-points): 8 s on 4 vCPUs (Intel Xeon).", "Together these used 5.6 vCPU-hours.", "Its runs, timed or not, include those on the perfect crystal, but not any shared ones behind its element's energy."]}}